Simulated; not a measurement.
{"formula": "Sc2HfZrAs4", "space_group": "P2/m", "property": "optical response and colour of a metal", "method": {"name": "r²SCAN", "program": "dft", "known_error": "In our tests on 21 metals, its reflectance near 633 nm missed the measured one by 4 percentage points in the median, but by 19 to 28 in copper, TiN and AuAl₂, and in an earlier test by 38 in VN."}, "notes": ["The spectrum is that of independent particles, without local fields or spin–orbit coupling. The free electrons' damping isn't calculated, but taken as 0.1 eV. The transitions between bands are smeared by 0.1 eV, and their lifetimes, which would smooth peaks and dips, are left out.", "A reflectance is a flat surface's at normal incidence, and the colour is that of its mirror reflection in daylight. They and ε are means over polarisations. The film is free-standing and has that mean ε, and the sunlight is AM1.5G. The sphere is far smaller than the wavelength, and a value for a range is a mean over photon energy. The dip is the lowest clear local minimum from 390 to 750 nm, and its place is only rough.", "The lowest plasmon is taken as the first energy at which ε₁ rises through zero with an ε₂ under 2, or under 5 if that zero is sharp. The strongest peak of energy loss can lie far higher. Over 8 eV ε₁ often grazes zero, so the plasmon can be many eV wide, and another zero could have counted. Its energy hasn't been tested against measurement."], "structure": {"cell": {"a": 6.655, "b": 3.842, "c": 6.69, "beta": 109.39}, "sites": [["Sc", "1a", 0, 0, 0], ["Sc", "1e", 0.5, 0.5, 0], ["Hf", "1f", 0, 0.5, 0.5], ["Zr", "1g", 0.5, 0, 0.5], ["As", "2m", 0.2477, 0, 0.7495], ["As", "2n", 0.2476, 0.5, 0.249]], "relaxed_in": "r²SCAN", "starting_structure": "a calculated one from the Alexandria database"}, "values": {"unscreened_plasma_energy_of_free_electrons_eV": 4.88, "least_unscreened_plasma_energy_over_polarisations_eV": 4.6, "polarisation_of_plasmon_and_onset": "none, as they are those of the mean ε", "lowest_plasmon_eV": 18.36, "interband_onset_eV": null, "reflectance_percent": {"450 nm": 40, "550 nm": 37, "633 nm": 34, "650 nm": 34}, "permittivity_at_633_nm": {"ε1": 6.8, "ε2": 9.0}, "dip_in_reflectance": {"wavelength_nm": 720, "reflectance_percent": 33}, "interband_ε2": {"0.5 eV": 9.6, "0.75 eV": 9.4, "1 eV": 7.4, "1.25 eV": 7.1, "1.5 eV": 7.3, "2 eV": 8.9, "3 eV": 11, "5 eV": 11}, "colour_CIELAB": {"L*": 67, "a*": -1, "b*": -4, "C*": 4}, "sunlight_absorbed_by_an_opaque_piece_percent": 54, "daylight_through_a_10_nm_film_percent": 39, "width_of_hyperbolic_range_eV": 0.0, "absorption_of_a_small_sphere_in_water_um2_per_um3": {"400 to 700 nm": 13, "700 to 1350 nm": 12}, "mean_interband_ε2_from_800_to_2500_nm": 8.2}, "ground_state": {"method": "r²SCAN", "program": "dft", "energy_above_hull_meV_per_atom": 17, "magnetic_order": "none"}, "notes_on_the_results": {"notes": ["The free electrons' plasma energy is 4.88 eV (5.0 along a, 5.0 along b and 4.6 perpendicular to the ab plane). The mean ε₁ first rises through zero at 1.38 eV, but with an ε₂ of 8.1 that is too damped to count as a plasmon. The lowest zero that is sharp, or has little loss, is the plasmon at 18.36 eV.", "Up to 8 eV, the mean ε₂ of the transitions between bands has a local peak of 13 at 2.6 eV. It is already over 1 at 0.3 eV, the lowest energy that is looked at, so no onset is given. A clear window, in which it stays under 1 just above the plasmon, is looked for only where the plasmon lies under 5 eV.", "Between 0.5 and 5 eV, a small sphere of it in water absorbs with its most prominent peak at 1.29 eV, where its cross-section for each volume is 16 μm² per μm³ and ε is −2.1 + 7.9i for the polarisation that absorbs most. By 5 eV that cross-section has risen further, to 42. The sphere's plasmon needs ε₁ near −3.5 and a small ε₂.", "From 7.23 eV to 7.50 eV, ε₁ is negative for one polarisation and positive for another, and that is the widest of several such stretches. But to count as hyperbolic it has to be larger in size than ε₂ in both, and no such range is 0.05 eV wide. Within that stretch it comes nearest at 7.34 eV, where ε is −0.39 + 5.6i at 8° from a and 0.41 + 6.0i nearly perpendicular to the ab plane."]}, "run_times": {"this_property": ["r²SCAN single point with independent-particle optics (8 atoms, 384 k-points, 192-point k-mesh for the optics, 130 bands, k·p interpolation between the k-points): 2.1 min on 4 vCPUs (AMD EPYC)."]}}